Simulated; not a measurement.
{"material": "amorphous Al₅₆Si₄₄ oxynitride with 44% N", "family": "silicate glasses and oxynitrides", "design": {"base": "Si", "second": "Al", "second_percent": 56, "third": null, "third_percent": 0, "fourth": null, "fourth_percent": 0, "nitrogen": 44}, "nominal_atomic_percent": {"Al": 23.24, "N": 25.74, "O": 32.76, "Si": 18.26}, "method": "One cell of this glass, which learned potentials quenched from the melt and DFT then relaxed. One cell's values scatter about the glass's. Springs kept the hot anions from pairing. So fast a quench leaves more disorder than a real glass has, and the composition may really crystallise or unmix. VASP then calculated the cells in r²SCAN+rVV10 at one k-point, without spin. A learned potential proposes how the ions follow a strain or a field, and directions in which it slides are pinned. That can leave one cell's modulus a fifth too high. The moduli are Voigt's averages, an upper bound. Neighbours are counted within 1.32 times the cation's usual distance to its three nearest anions, and their means are over the cations. The mean bond length averages each kind of bond's median. The formation energy is from the elements' crystals and molecules, with no correction. The electrons' responses are plain r²SCAN's. The spectrum is of independent electrons on a finer mesh, with the empty bands raised by HSE06's shift. Tauc's line is fitted where α is 30,000 to 200,000 per cm, and no gap is given where it ends well below the cells' lowest transitions. The index is at 633 nm, from ε∞ in a finite field, with that spectrum's dispersion.", "check_against_measurements": {"summary": "Against measurements on dense films and bulk glasses of oxides and oxynitrides, this method's mean error, and its root-mean-square error in a change, were: density 1% low and 5% (45 cases); Young's modulus 18% low and 21% (29 cases); index 1% high and 3% (34 cases); dielectric constant κ 3% low and 37% (76 cases); Tauc gap 13% low and 23% (31 cases, and 1 with no value). Over amorphous materials of all sorts, they were 1% high and 2% for 50 bond lengths, and 1% high and 13% for 53 coordination numbers. No formation energy or thermal conductivity was compared.", "properties": {"density": {"bar": "met", "least_change_taken_as_resolved": "12%"}, "Young's modulus": {"bar": "missed, with an error in a change of 21% (23% among films), against a bar of 11% and 64% for predicting no change", "least_change_taken_as_resolved": "26%"}, "refractive index": {"bar": "missed, with an error in a change of 4.1% among films, against a bar of 3.5% and 19% for predicting no change", "least_change_taken_as_resolved": "7%"}, "dielectric constant κ": {"bar": "missed, with an error in a change of 37% (45% among films), against a bar of 15% and 90% for predicting no change", "least_change_taken_as_resolved": "57%"}, "Tauc gap": {"bar": "missed, with an error in a change of 23%, against a bar of 9% and 39% for predicting no change", "least_change_taken_as_resolved": "26%"}, "mean bond length": {"bar": "missed, with an error in a change of 2.7% among films, against a bar of 2% and 22% for predicting no change", "least_change_taken_as_resolved": "4%"}, "mean coordination number": {"bar": "missed, with an error in a change of 13% (15% among films), against a bar of 10% and 69% for predicting no change", "least_change_taken_as_resolved": "17%"}}}, "atoms_in_the_cell": {"Al": 23, "N": 25, "O": 33, "Si": 18}, "density_g_per_cm3": 3.026, "youngs_modulus_gpa": 187.101, "mean_coordination": 4.268, "mean_bond_length_angstrom": 1.788, "formation_energy_ev_per_atom": -2.231, "static_dielectric_constant": 7.855, "refractive_index": 1.817, "tauc_gap_ev": 5.041, "bulk_modulus_gpa": 125.148, "shear_modulus_gpa": 74.791, "electronic_dielectric_constant": 3.233, "hse06_gap_between_levels_at_gamma_ev": 4.15, "failures": [], "structure_from_the_learned_potential": {"cubic_cell_side_angstrom": 10.324, "positions_angstrom": {"Al": [[9.162, 9.978, 0.521], [8.746, 6.908, 10.103], [4.419, 3.803, 7.502], [2.437, 3.091, 4.853], [2.133, 8.312, 3.228], [1.768, 4.305, 8.057], [9.986, 7.363, 2.352], [4.185, 6.235, 6.813], [1.113, 7.237, 8.788], [7.681, 2.049, 5.693], [6.457, 1.809, 8.802], [9.265, 2.884, 7.929], [6.914, 4.578, 5.66], [3.434, 7.551, 0.705], [6.509, 4.553, 0.428], [3.788, 0.482, 2.01], [9.338, 4.679, 1.698], [5.559, 3.376, 3.538], [0.166, 0.564, 8.859], [1.4, 5.276, 0.605], [3.069, 1.688, 8.206], [4.7, 2.495, 0.399], [1.297, 2.261, 0.386]], "N": [[8.692, 8.279, 1.223], [6.759, 2.682, 0.118], [4.713, 2.521, 8.746], [4.829, 8.174, 10.094], [5.447, 7.36, 7.47], [10.162, 4.417, 7.224], [3.035, 9.122, 1.802], [2.958, 5.829, 1.23], [0.319, 6.726, 5.764], [7.869, 5.98, 6.478], [9.032, 9.886, 9.023], [0.739, 0.374, 0.355], [1.403, 0.464, 7.479], [0.887, 4.128, 4.612], [7.776, 8.763, 6.675], [2.183, 8.033, 7.517], [1.93, 1.27, 4.823], [9.836, 1.995, 6.266], [7.392, 0.452, 4.857], [3.388, 10.304, 9.044], [6.315, 10.275, 8.774], [9.685, 6.978, 8.496], [5.139, 4.035, 1.671], [4.416, 0.512, 3.81], [2.362, 8.874, 4.867]], "O": [[6.766, 7.025, 2.428], [3.668, 3.843, 3.689], [8.442, 3.681, 5.181], [6.394, 4.975, 3.97], [8.502, 8.474, 3.869], [6.073, 7.414, 4.963], [7.558, 2.475, 7.531], [8.359, 0.791, 1.491], [1.383, 5.538, 9.236], [3.365, 5.147, 7.948], [4.384, 6.37, 3.183], [8.102, 5.348, 0.504], [0.614, 3.777, 1.15], [1.33, 6.736, 3.327], [6.139, 2.852, 5.19], [6.357, 1.867, 2.758], [0.656, 8.853, 2.282], [1.738, 8.064, 10.255], [3.001, 1.967, 1.223], [5.327, 4.848, 6.458], [2.043, 2.866, 9.144], [10.288, 6.258, 0.974], [8.366, 3.349, 2.221], [9.952, 2.209, 9.326], [4.997, 0.599, 0.694], [3.769, 10.294, 6.502], [7.315, 7.784, 9.215], [10.002, 9.873, 5.448], [9.465, 5.772, 3.266], [2.925, 3.038, 6.676], [6.428, 9.557, 2.641], [2.991, 6.377, 5.57], [5.757, 5.62, 9.601]], "Si": [[1.908, 7.547, 5.901], [0.457, 5.765, 4.325], [6.143, 0.449, 3.693], [7.561, 2.15, 1.538], [0.662, 0.781, 5.919], [2.722, 9.633, 7.654], [8.44, 9.467, 5.237], [4.91, 9.861, 9.682], [5.759, 7.149, 9.116], [7.561, 8.435, 2.476], [6.825, 7.348, 6.453], [1.542, 9.362, 0.949], [7.649, 9.27, 8.352], [3.894, 5.013, 2.354], [10.01, 3.584, 5.671], [3.188, 0.076, 4.955], [5.906, 6.489, 3.668], [9.498, 6.14, 7.053]]}}, "structure_relaxed_by_dft": {"cubic_cell_side_angstrom": 10.323, "positions_angstrom": {"Al": [[9.162, 9.982, 0.523], [8.741, 6.907, 10.101], [4.422, 3.792, 7.495], [2.446, 3.089, 4.857], [2.135, 8.307, 3.222], [1.765, 4.298, 8.065], [9.983, 7.366, 2.363], [4.187, 6.223, 6.806], [1.11, 7.238, 8.791], [7.698, 2.053, 5.689], [6.453, 1.808, 8.796], [9.26, 2.885, 7.93], [6.915, 4.576, 5.653], [3.429, 7.546, 0.711], [6.505, 4.553, 0.417], [3.798, 0.495, 2.015], [9.328, 4.685, 1.702], [5.567, 3.375, 3.525], [0.17, 0.566, 8.858], [1.385, 5.277, 0.603], [3.06, 1.687, 8.203], [4.704, 2.498, 0.395], [1.286, 2.266, 0.388]], "N": [[8.689, 8.281, 1.214], [6.758, 2.681, 0.11], [4.707, 2.513, 8.745], [4.834, 8.172, 10.106], [5.437, 7.362, 7.466], [10.164, 4.416, 7.232], [3.038, 9.133, 1.802], [2.947, 5.827, 1.236], [0.318, 6.722, 5.77], [7.862, 5.979, 6.484], [9.044, 9.877, 9.023], [0.736, 0.378, 0.361], [1.413, 0.477, 7.481], [0.888, 4.125, 4.612], [7.776, 8.762, 6.67], [2.179, 8.033, 7.521], [1.928, 1.27, 4.819], [9.825, 1.994, 6.26], [7.418, 0.456, 4.841], [3.388, 10.3, 9.049], [6.319, 10.273, 8.78], [9.68, 6.981, 8.499], [5.14, 4.04, 1.666], [4.419, 0.512, 3.816], [2.363, 8.873, 4.865]], "O": [[6.773, 7.021, 2.425], [3.67, 3.845, 3.69], [8.444, 3.694, 5.187], [6.394, 4.974, 3.966], [8.516, 8.466, 3.862], [6.081, 7.414, 4.959], [7.558, 2.464, 7.526], [8.359, 0.792, 1.5], [1.389, 5.543, 9.235], [3.36, 5.136, 7.931], [4.386, 6.381, 3.176], [8.097, 5.345, 0.498], [0.6, 3.777, 1.154], [1.32, 6.74, 3.329], [6.149, 2.843, 5.173], [6.344, 1.863, 2.746], [0.656, 8.855, 2.289], [1.731, 8.064, 10.26], [3.0, 1.969, 1.22], [5.332, 4.841, 6.451], [2.038, 2.861, 9.149], [10.278, 6.258, 0.982], [8.351, 3.355, 2.227], [9.95, 2.211, 9.326], [5.001, 0.603, 0.694], [3.768, 10.294, 6.503], [7.313, 7.781, 9.204], [10.009, 9.867, 5.458], [9.457, 5.771, 3.272], [2.922, 3.027, 6.678], [6.424, 9.548, 2.653], [2.995, 6.385, 5.565], [5.753, 5.618, 9.591]], "Si": [[1.906, 7.551, 5.902], [0.456, 5.761, 4.33], [6.15, 0.453, 3.698], [7.555, 2.153, 1.531], [0.664, 0.784, 5.917], [2.725, 9.631, 7.659], [8.447, 9.461, 5.236], [4.912, 9.86, 9.684], [5.751, 7.152, 9.112], [7.565, 8.435, 2.472], [6.821, 7.349, 6.457], [1.545, 9.367, 0.953], [7.653, 9.27, 8.351], [3.895, 5.014, 2.349], [10.012, 3.584, 5.673], [3.186, 0.074, 4.956], [5.91, 6.489, 3.665], [9.49, 6.146, 7.058]]}}, "run_times": ["melt and quench on the learned potential PET-MAD-S 1.6 (with VASP's single points, to correct its pressure), 6 runs (99 to 101 atoms): 4,906 to 6,613 s each on 4 vCPUs (AMD EPYC).", "r²SCAN+rVV10 relaxation in VASP, 6 runs (99 to 101 atoms): 276 to 381 s each on 16 vCPUs (AMD EPYC).", "r²SCAN response to a field in VASP, 4 runs (99 to 101 atoms): 409 to 1,336 s each on 16 vCPUs (AMD EPYC, Intel Xeon).", "r²SCAN+rVV10 force constants in VASP, 4 runs (99 to 101 atoms): 563 to 706 s each on 16 vCPUs (AMD EPYC).", "r²SCAN+rVV10 elastic constants in VASP, 6 runs (99 to 101 atoms): 503 to 969 s each on 16 vCPUs (AMD EPYC, Intel Xeon).", "HSE06 levels in VASP, 4 runs (99 to 101 atoms): 121 to 145 s each on 16 vCPUs (AMD EPYC).", "r²SCAN optical spectrum in VASP, 4 runs (99 to 101 atoms): 295 to 516 s each on 16 vCPUs (AMD EPYC)."]}